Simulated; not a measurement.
{"formula": "Cu2AsSeS2", "space_group": "Cmc2_1", "property": "orbital make-up of the electronic states", "method": {"name": "r²SCAN, with Löwdin's projections of the states", "program": "our DFT code", "known_error": "In our tests on 61 crystals, our DFT code and VASP agreed within 0.05 eV on a centre and 1 point on a share nine times in ten, but another choice of orbitals often changes a share by 10 to 60% of itself, and typically moves a centre by 0.1 eV, or by 0.3 for an early metal's d and 0.7 for a metal's p."}, "notes": ["Our DFT code projects the states on free atoms' orbitals, made orthogonal by Löwdin's method, and our own script averages over energy, so counts and shares are approximate.", "A shell's centre is the mean energy of the middle 80% of its filled states, over all its element's atoms, and its marks are the means around their 10% and 90% points. Its count includes its share of the bonds, so a formally empty shell has one too.", "Energies are from the Fermi level, and states are counted down to −12 eV, or −17 for As 4s, As 4p, Se 4p and S 3p. A shell may have gaps between its marks, so its centre is a mean and needn't be a level. Weight in a distant band can pull a mark far out, and the centre too.", "Densities of states are of both spins, and are converged to about 5%, except beside narrow peaks and in dips. Those at the Fermi level are averaged over about 0.1 eV, so beside a steep edge they take in its tail.", "The rest of the states lies in shells that aren't named, such as most elements' outer s, or in no orbital, as between the atoms. Most metals' empty p shells aren't projected on, so their neighbours' counts and shares take in part of that weight.", "These states are calculated without spin–orbit coupling, which would split Se 4p."], "structure": {"cell": {"a": 10.994, "b": 7.298, "c": 6.098}, "sites": [["Cu", "8b", 0.1834, 0.1469, 0], ["As", "4a", 0, 0.2992, 0.4642], ["Se", "4a", 0, 0.2742, 0.8533], ["S", "8b", 0.1766, 0.1463, 0.3696]], "relaxed_in": "r²SCAN", "starting_structure": "a calculated one from the Alexandria database"}, "values": {"filled_shells": {"Cu 3d": {"electrons_per_atom": 9.7, "centre_eV": -2.29, "lower_mark_eV": -4.1, "upper_mark_eV": -1.0}, "As 4s": {"electrons_per_atom": 1.8, "centre_eV": -10.91, "lower_mark_eV": -15.2, "upper_mark_eV": -2.8}, "As 4p": {"electrons_per_atom": 2.8, "centre_eV": null, "lower_mark_eV": null, "upper_mark_eV": -1.3}, "Se 4p": {"electrons_per_atom": 4.5, "centre_eV": -3.09, "lower_mark_eV": -6.1, "upper_mark_eV": -0.5}, "S 3p": {"electrons_per_atom": 4.7, "centre_eV": -4.05, "lower_mark_eV": -6.3, "upper_mark_eV": -0.7}}, "states_at_the_fermi_level_per_eV_per_atom": 0.56, "mean_states_per_eV_per_atom_in_ranges_from_the_fermi_level": {"−1.5 to 0 eV": 0.85, "−0.3 to 0 eV": 0.66, "0 to 0.3 eV": 0.41, "0 to 1.5 eV": 0.11}, "shares_at_the_fermi_level_percent": {"S 3p": 35, "Cu 3d": 35, "Se 4p": 20, "As 4p": 3, "As 4s": 3, "the rest": 4}, "states_at_the_fermi_level_per_eV_per_atom_of_its_element": {"Cu 3d": 0.58, "As 4s": 0.11, "As 4p": 0.11, "Se 4p": 0.67, "S 3p": 0.58}}, "ground_state": {"method": "r²SCAN", "program": "our DFT code", "energy_above_hull_meV_per_atom": 78, "magnetic_order": "none"}, "notes_on_the_results": {"notes": ["Part of As 4p lies far down, among the s bands, which pull its lower mark down to −11.8 eV, and can pull its centre too, which comes out at −4.73 eV, so neither is given as a value.", "Within 1.5 eV of the Fermi level the density of states, per eV and atom and averaged over about 0.1 eV, is highest (1.20) at the lower end of that range. Within 1.5 eV of the Fermi level it is lowest (0.000) at +1.15 eV."]}, "run_times": {"this_property": ["Our DFT code, r²SCAN single point with density of states (12 atoms, 6×6×6 k-mesh, 11×11×11 k-mesh for the density of states): 58 s on 16 vCPUs (AMD EPYC)."]}}